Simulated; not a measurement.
{"material": "amorphous SiO₂/largely crystalline HfO₂ with an oxide layer of 75% Ce and 25% Sc", "family": "dipole layers between amorphous silica and largely crystalline hafnia", "design": {"dopant": "Ce", "codopant": "Sc", "share": 25}, "added_cations_1e14_per_cm2": {"Ce": 5.44, "Sc": 1.81}, "method": "Learned potentials made this structure. NEP89 quenched the two films, and PET-MAD relaxed them, and then, with every mass set to 25 u, melted the middle of the stack at 5000 K, held it at 3200 K for 4.5 ps, cooled it to 1400 K in 9 ps and then to 100 K, and relaxed it. r²SCAN at 500 eV (PAW, Γ point, dipole correction) then relaxed it for up to 12 steps, towards 0.12 eV/Å. Atoms tagged 0 stayed where the potentials put them, and those tagged 2 moved as one body. The undoped stacks' and crystalline oxides' values were calculated beforehand in the DFT code, with the same PAW files. A threshold shift is the vacuum step of a blank, which is the same stack with a layer of HfO₂, less this stack's.", "check_against_measurements": "This method missed its check: for six elements, differences between mean shifts were 0.32 V off, where 0.25 was allowed and predicting no change gives 0.44. That supports a large change's direction, and not its size. The other quantities are unchecked. No measured shift was compared for Ce. Measured with Sc alone, in other stacks: −0.05 V for a whole film of its oxide, with fixed charge taken out (Adachi et al., ECS Transactions 11(4), 157, 2007).", "limits": "There is no silicon channel, gate metal or fixed charge, and the layer was put at the interface by hand. The potentials have no explicit long-range electrostatics. PET-MAD's energies favour large dipoles more than r²SCAN's do, so it probably exaggerates differences between layers. The slab's free faces can set its gap. The melt's height is fixed by an assumed volume for each oxide, which the added thickness mostly repeats.", "note": "This is one small glass. Its step scatters from glass to glass by 0.6 to 1.2 V, depending on the layer, so only the mean of many is a prediction. A state's shares are as the DFT code divides it among the atoms, and another division would give other shares.", "zero_of_the_shifts": "The blank only adds HfO₂ to HfO₂, which should shift nothing, yet its vacuum step lies 0.26 ± 0.05 V from that of the stack with no layer, for an unknown cause. So the zero of these shifts is unsure by about that much, and those from the blank were mostly more negative than the measured ones.", "threshold_shift_of_all_cells_V": {"mean": -0.376, "standard_error": 0.057, "cells": 125, "mean_from_the_stack_with_no_layer": -0.111}, "r2SCAN": {"vacuum_step_hafnia_less_silica_eV": -1.335, "slab_gap_eV": 1.453, "highest_filled_state_shares": {"O": 0.95, "Si": 0.0, "Hf": 0.04, "Sc": 0.0, "Ce": 0.01}, "lowest_empty_state_shares": {"O": 0.03, "Si": 0.0, "Hf": 0.0, "Sc": 0.0, "Ce": 0.97}, "threshold_shift_V": -0.609, "largest_force_left_eV_per_angstrom": 0.098, "dopants": {"Ce": {"effective_coordination_number": 4.83, "oxygen_bond_angstrom": 2.212, "share_of_its_oxygens_on_Si": 0.38, "share_of_its_oxygens_on_Hf": 0.62}, "Sc": {"effective_coordination_number": 5.05, "oxygen_bond_angstrom": 2.083, "share_of_its_oxygens_on_Si": 0.67, "share_of_its_oxygens_on_Hf": 0.33}}, "Si_O_Si_bridges": 40, "oxygens_on_one_Si": 16, "O_O_bonds": 0}, "structure_from_the_learned_potentials": {"cell_angstrom": [10.5, 10.5, 29.0], "elements": "O O O O O Si Si O Si Si Si Si O O O O O O Si O O O Si O Si Si O Si Si O O O O O O Si O O O O Si O O O O Si Si Si O O O Si Si Si O O O O O O O Si O O O Si O O Si Si O O Hf Hf O Hf Hf O Hf O O O O O Hf O O O O Hf O O Hf Hf Hf Hf Hf O Hf O O Hf Hf O O O O O O O O Hf O O Hf O Hf O O O O O Hf O O Hf O O O O O Hf O O O O Hf O Hf O O O Hf O Sc O Ce O Ce Ce Ce O O O Sc O O O O Ce O Ce O O O O O", "tags": "11100010101011010011110001001100010111001110101101010011110111000111000021212112221112111112212111112221211122222222222121111112212221112112122211111111111111111111111", "positions_angstrom": [[7.717, 10.025, 14.271], [3.522, 8.191, 10.464], [0.279, 8.586, 12.18], [3.056, 2.138, 5.123], [9.836, 2.84, 7.416], [6.588, 8.017, 8.372], [8.909, 3.806, 11.52], [6.633, 6.939, 7.168], [2.691, 8.232, 9.105], [5.746, 5.693, 6.68], [4.562, 4.985, 15.239], [9.728, 3.36, 5.861], [7.388, 0.569, 9.687], [1.196, 1.415, 12.139], [7.892, 8.933, 8.218], [3.056, 0.317, 10.8], [4.562, 0.267, 6.29], [6.863, 2.815, 7.356], [6.808, 1.889, 10.456], [1.428, 4.038, 12.727], [6.213, 1.519, 15.31], [6.446, 7.469, 9.878], [1.737, 2.535, 5.956], [1.404, 1.349, 7.033], [3.181, 6.99, 6.536], [0.415, 5.525, 9.977], [0.522, 5.616, 8.365], [4.098, 9.515, 7.157], [10.464, 8.31, 10.622], [5.615, 2.625, 9.614], [2.936, 9.624, 8.308], [5.341, 8.984, 8.046], [10.031, 4.957, 5.986], [1.145, 8.325, 9.508], [1.696, 6.51, 6.135], [1.88, 1.447, 10.63], [5.496, 7.033, 12.389], [1.929, 5.473, 10.658], [3.284, 7.019, 8.17], [5.412, 4.876, 8.042], [3.831, 9.486, 11.378], [0.727, 1.32, 9.498], [3.981, 4.073, 12.171], [1.871, 3.975, 6.725], [6.223, 1.68, 11.939], [6.883, 3.196, 5.761], [2.555, 4.185, 11.484], [0.61, 2.657, 13.093], [3.531, 8.483, 6.034], [2.466, 2.928, 10.439], [0.426, 2.668, 5.001], [6.27, 8.05, 11.389], [5.512, 3.273, 8.156], [0.095, 1.511, 7.988], [9.991, 6.76, 10.488], [8.066, 4.948, 12.227], [10.14, 4.229, 10.525], [0.264, 3.544, 18.034], [6.562, 4.777, 5.631], [3.527, 6.147, 14.693], [9.428, 9.492, 10.213], [8.544, 10.147, 9.021], [9.449, 0.382, 7.89], [4.343, 6.039, 5.956], [8.344, 2.953, 5.153], [7.307, 0.307, 15.607], [8.063, 2.89, 10.51], [7.718, 8.116, 12.117], [0.892, 5.282, 6.826], [4.426, 1.811, 5.914], [4.299, 2.592, 7.337], [5.72, 2.302, 5.066], [7.374, 1.847, 23.569], [7.55, 2.33, 19.903], [2.121, 0.704, 23.989], [0.206, 7.878, 19.866], [3.873, 1.854, 23.569], [5.406, 9.771, 20.414], [3.869, 0.933, 19.56], [2.118, 5.957, 23.997], [0.371, 3.107, 21.99], [9.121, 8.397, 23.938], [5.826, 7.62, 19.147], [8.968, 6.877, 19.878], [3.871, 8.36, 19.803], [5.626, 0.703, 23.992], [5.453, 2.275, 19.867], [3.246, 7.411, 18.01], [0.776, 4.819, 15.637], [5.087, 3.794, 18.263], [5.226, 5.246, 16.712], [0.369, 5.632, 22.182], [3.869, 7.107, 23.566], [9.212, 10.416, 18.247], [9.122, 9.765, 22.46], [7.26, 8.886, 19.856], [4.499, 0.424, 16.199], [4.458, 5.086, 19.549], [9.091, 8.842, 13.447], [9.134, 3.974, 20.321], [9.119, 5.955, 23.999], [0.37, 1.85, 23.569], [5.622, 9.768, 22.464], [3.796, 9.042, 15.598], [5.621, 5.959, 23.996], [2.568, 9.856, 20.346], [2.183, 0.398, 16.382], [7.38, 0.384, 19.194], [7.374, 0.382, 22.171], [5.62, 3.145, 23.944], [9.122, 3.142, 23.952], [2.12, 9.771, 22.46], [2.118, 8.398, 23.932], [0.37, 8.358, 21.979], [7.372, 7.104, 23.568], [0.37, 0.385, 22.174], [9.121, 4.514, 22.477], [7.38, 3.105, 21.99], [5.617, 8.4, 23.938], [0.497, 9.212, 18.249], [3.872, 8.359, 21.98], [7.972, 6.101, 16.946], [2.5, 5.637, 19.004], [1.809, 4.389, 20.382], [8.087, 8.711, 18.018], [0.536, 2.822, 19.889], [7.16, 3.652, 18.479], [7.376, 8.354, 21.982], [3.87, 5.631, 22.183], [9.261, 9.447, 20.33], [3.874, 0.385, 22.176], [5.621, 4.519, 22.474], [2.123, 3.145, 23.944], [1.362, 8.05, 15.452], [6.211, 7.396, 14.884], [3.822, 1.008, 14.302], [0.369, 7.106, 23.566], [8.586, 0.682, 16.533], [2.216, 8.878, 17.059], [9.12, 0.698, 23.99], [2.19, 7.221, 20.319], [7.373, 5.631, 22.182], [2.118, 4.518, 22.473], [3.873, 3.107, 21.987], [7.184, 6.2, 13.446], [9.514, 1.537, 19.465], [5.112, 2.632, 13.48], [3.299, 9.1, 12.853], [1.813, 10.384, 14.152], [6.381, 7.456, 16.986], [1.87, 2.849, 16.59], [9.181, 7.019, 14.177], [2.983, 4.233, 17.618], [3.895, 9.899, 18.186], [4.422, 7.81, 14.06], [6.233, 9.857, 16.45], [5.844, 4.714, 14.211], [5.464, 9.494, 11.388], [3.763, 3.558, 15.175], [0.9, 6.25, 14.407], [0.975, 2.151, 14.564], [9.138, 5.256, 18.418], [2.131, 1.816, 19.283], [4.266, 1.92, 17.609], [9.569, 2.877, 12.71], [0.603, 6.374, 18.457], [10.385, 10.077, 14.377]]}, "structure_after_r2SCAN": {"cell_angstrom": [10.5, 10.5, 29.0], "elements": "O O O O O Si Si O Si Si Si Si O O O O O O Si O O O Si O Si Si O Si Si O O O O O O Si O O O O Si O O O O Si Si Si O O O Si Si Si O O O O O O O Si O O O Si O O Si Si O O Hf Hf O Hf Hf O Hf O O O O O Hf O O O O Hf O O Hf Hf Hf Hf Hf O Hf O O Hf Hf O O O O O O O O Hf O O Hf O Hf O O O O O Hf O O Hf O O O O O Hf O O O O Hf O Hf O O O Hf O Sc O Ce O Ce Ce Ce O O O Sc O O O O Ce O Ce O O O O O", "tags": "11100010101011010011110001001100010111001110101101010011110111000111000021212112221112111112212111112221211122222222222121111112212221112112122211111111111111111111111", "positions_angstrom": [[7.775, 10.231, 14.255], [3.402, 8.237, 10.505], [0.311, 8.613, 12.128], [3.056, 2.138, 5.123], [9.836, 2.84, 7.416], [6.588, 8.017, 8.372], [8.878, 3.92, 11.558], [6.633, 6.939, 7.168], [2.659, 8.232, 9.092], [5.746, 5.693, 6.68], [4.62, 5.219, 15.258], [9.728, 3.36, 5.861], [7.394, 0.606, 9.701], [1.155, 1.599, 12.15], [7.892, 8.933, 8.218], [2.974, 0.399, 10.807], [4.562, 0.267, 6.29], [6.863, 2.815, 7.356], [6.798, 1.911, 10.494], [1.474, 4.19, 12.717], [6.273, 1.756, 15.285], [6.435, 7.488, 9.886], [1.737, 2.535, 5.956], [1.404, 1.349, 7.033], [3.181, 6.99, 6.536], [0.383, 5.573, 9.969], [0.522, 5.616, 8.365], [4.098, 9.515, 7.157], [10.458, 8.34, 10.576], [5.628, 2.648, 9.622], [2.936, 9.624, 8.308], [5.341, 8.984, 8.046], [10.031, 4.957, 5.986], [1.094, 8.326, 9.416], [1.696, 6.51, 6.135], [1.842, 1.568, 10.643], [5.491, 7.188, 12.411], [1.904, 5.578, 10.63], [3.284, 7.019, 8.17], [5.412, 4.876, 8.042], [3.767, 9.567, 11.349], [0.698, 1.41, 9.511], [4.014, 4.268, 12.117], [1.871, 3.975, 6.725], [6.161, 1.696, 11.958], [6.883, 3.196, 5.761], [2.572, 4.318, 11.458], [0.62, 2.853, 13.12], [3.531, 8.483, 6.034], [2.476, 3.03, 10.45], [0.426, 2.668, 5.001], [6.238, 8.161, 11.354], [5.512, 3.273, 8.156], [0.095, 1.511, 7.988], [9.943, 6.805, 10.457], [8.018, 5.094, 12.195], [10.113, 4.288, 10.547], [0.375, 3.851, 18.043], [6.562, 4.777, 5.631], [3.593, 6.398, 14.744], [9.425, 9.539, 10.214], [8.527, 10.167, 9.016], [9.449, 0.382, 7.89], [4.343, 6.039, 5.956], [8.344, 2.953, 5.153], [7.363, 0.539, 15.579], [8.054, 2.904, 10.63], [7.683, 8.3, 12.085], [0.892, 5.282, 6.826], [4.426, 1.811, 5.914], [4.299, 2.592, 7.337], [5.72, 2.302, 5.066], [7.407, 2.135, 23.576], [7.59, 2.62, 19.914], [2.154, 0.992, 23.995], [0.25, 8.164, 19.881], [3.906, 2.142, 23.576], [5.426, 10.079, 20.415], [3.924, 1.199, 19.553], [2.151, 6.245, 24.003], [0.404, 3.395, 21.997], [9.154, 8.685, 23.945], [5.863, 7.914, 19.17], [9.028, 7.154, 19.908], [3.909, 8.623, 19.828], [5.659, 0.991, 23.999], [5.499, 2.563, 19.872], [3.273, 7.692, 18.027], [0.848, 5.042, 15.564], [5.13, 4.076, 18.291], [5.306, 5.491, 16.715], [0.402, 5.92, 22.189], [3.902, 7.395, 23.573], [9.249, 10.687, 18.255], [9.155, 10.053, 22.466], [7.284, 9.19, 19.874], [4.558, 0.69, 16.204], [4.49, 5.387, 19.545], [9.108, 9.047, 13.352], [9.172, 4.237, 20.326], [9.152, 6.243, 24.006], [0.403, 2.138, 23.576], [5.655, 10.056, 22.47], [3.842, 9.314, 15.597], [5.654, 6.247, 24.002], [2.614, 10.131, 20.333], [2.229, 0.66, 16.385], [7.422, 0.676, 19.199], [7.406, 0.67, 22.178], [5.653, 3.434, 23.95], [9.155, 3.43, 23.958], [2.153, 10.059, 22.467], [2.151, 8.686, 23.939], [0.403, 8.646, 21.986], [7.405, 7.392, 23.575], [0.403, 0.673, 22.18], [9.154, 4.802, 22.484], [7.413, 3.393, 21.997], [5.65, 8.688, 23.945], [0.534, 9.495, 18.249], [3.905, 8.647, 21.987], [8.034, 6.393, 16.954], [2.512, 5.912, 18.992], [1.839, 4.674, 20.381], [8.108, 8.99, 18.034], [0.59, 3.097, 19.906], [7.202, 3.956, 18.498], [7.409, 8.642, 21.989], [3.903, 5.92, 22.19], [9.299, 9.744, 20.322], [3.907, 0.673, 22.183], [5.654, 4.808, 22.481], [2.156, 3.433, 23.95], [1.41, 8.332, 15.455], [6.276, 7.625, 14.877], [3.859, 1.268, 14.306], [0.402, 7.394, 23.572], [8.637, 0.92, 16.51], [2.257, 9.16, 17.094], [9.153, 0.986, 23.996], [2.229, 7.484, 20.331], [7.406, 5.919, 22.189], [2.151, 4.806, 22.479], [3.906, 3.395, 21.994], [7.203, 6.396, 13.441], [9.559, 1.847, 19.4], [5.16, 2.861, 13.457], [3.316, 9.26, 12.868], [1.883, 10.62, 14.165], [6.45, 7.739, 17.002], [1.924, 3.122, 16.595], [9.231, 7.258, 14.146], [3.051, 4.533, 17.592], [3.947, 10.169, 18.169], [4.486, 8.054, 14.097], [6.284, 10.102, 16.431], [5.88, 4.941, 14.219], [5.398, 9.578, 11.265], [3.822, 3.794, 15.184], [0.94, 6.542, 14.414], [1.019, 2.362, 14.585], [9.178, 5.528, 18.452], [2.178, 2.092, 19.289], [4.316, 2.192, 17.609], [9.566, 3.108, 12.822], [0.635, 6.669, 18.451], [10.435, 10.286, 14.202]]}, "run_times": ["melt and quench of 2 cells with the learned potential PET-MAD, 64 runs (167 atoms): 2,553 to 7,236 s each on 4 vCPUs (AMD EPYC, Intel Xeon).", "r²SCAN relaxation, 128 runs (167 atoms): 514 to 8,829 s each on 16 vCPUs (AMD EPYC, Intel Xeon).", "HSE06 single point, 4 runs (167 atoms): 463 to 1,348 s each on 16 vCPUs (AMD EPYC, Intel Xeon)."]}